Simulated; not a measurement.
{"title": "OH• taking H from (*Si)₃SiH, on Si(111), with one H on each top Si atom", "sort": "abstraction by a radical", "process": "chemical etching, by neutral molecules or atoms in a vacuum, with no ions, light or solvent", "equation": "(*Si)₃SiH + OH(g) → (*Si)₃Si• + H₂O(g)", "notation": "A star marks an atom that is bound to the rest of the solid, a dot a dangling bond, and (g) one molecule or atom in the gas.", "surface": "Si(111), with one H on each top Si atom.", "molecules": ["OH, hydroxyl radical"], "series": [{"series": "A radical takes an atom from the surface (the surface: Si(111), with one H on each top Si atom; the site: 1; the bond: to H; the atom's end groups: H; the atom's bonds to the solid: 3)", "what_changes": "the etchant", "here": "OH"}, {"series": "A radical takes an atom from the surface (the etchant: OH; the atom's end groups: H; the atom's bonds to the solid: 3; the kind of bond: an end group's)", "what_changes": "the surface and its site", "here": "Si(111), with one H on each top Si atom; site 1; (*Si)₃SiH; bond to H"}], "method": {"slab": "The slab was cut from the bulk crystal, with 3 bilayers and an H-capped back. The lowest bilayer and its H are held. For this record DFT relaxed all but the 27 held atoms of the slab's 72 (Si₅₄H₁₈), in a periodic cell of 11.53 by 11.53 Å at 120° (1.15 nm²) that is 25 Å high. The cell's sides and the held atoms' places were set beforehand, with our DFT code, another plane-wave PAW code.", "dft": "Plane-wave PAW DFT in VASP 6.6.1, with a cutoff of 500 eV, a 2×2 mesh of k-points shifted from Γ by 0.5 and 0.5 of a step, Gaussian smearing of 0.01 eV and a dipole correction. Each gas is one molecule in a box, at the same cutoff. The PAW datasets are VASP's H_GW, O_GW_new and Si, whose projectors are applied in real space on slabs. Structures were converged on r²SCAN+rVV10's own forces, to 0.03 eV/Å unless a doubt says otherwise, by our optimiser, in which a learned potential only chooses the next point. Each energy is then a single point from a fresh start, with its total moment held at a whole number. Where a closed shell on a slab had orbitals that polarise easily, or a narrow gap, a start with opposed moments was tried too, and a triplet if that won, if the gap was narrow or, in r²SCAN+rVV10, if one atom had filled and empty levels close together. A molecule with a small gap was tried at other total moments. Other methods began from r²SCAN+rVV10's moments, and on a slab kept an open shell's total. The lowest state is given, and that search can miss a lower one. The values in HSE06-D3(BJ), rev-vdW-DF2 and RPBE are such single points on r²SCAN+rVV10's structures, and not those methods' own minima or saddles. RPBE has no dispersion term, so can put a state that dispersion binds, as it does a large adsorbed molecule, far too high. Short launches in RPBE start each run, seed its spins, and print the charges of r²SCAN+rVV10's orbitals, which they then hold still. Their energies and forces, of which VASP can warn, aren't used. HSE06's exact exchange is on VASP's coarser grid (PRECFOCK = Fast), which by an estimate puts about 1% of such cases off by 0.02 to 0.05 eV, or over 10% of a small value.", "search": "Paths were searched with the potential PET-MAD (PET-MAD-S 1.6, learned from r²SCAN without spin), with D3(BJ) added. From 1 choice of reacting atoms it relaxed 240 poses with the bonds half made, tried to climb from 13 of them to saddles, and drove the bonds from 30 other starts, and found 30 paths, repeats included. One of the lowest paths was then tried in DFT. A lower path, or another reaction altogether, may exist. Any barrier between the gas and the path's start wasn't searched for in DFT. Beside those counts, a second search from 30 new starts, with another learned potential, offered DFT no further path. The lowest product was also sought by a second search, from new starts.", "zero_point_terms": "They are harmonic, from the vibrations of 7 atoms at and around the reacting bonds, with all the others held. DFT's are from central differences of 0.03 Å, which soften the turning of an X–H, so that a free H₂'s or HF's reads up to about 200i cm⁻¹. "}, "known_errors": ["For five abstractions of H from silanes and germane by H or Br atoms in the gas, whose measured activation energies are 0.03 to 0.22 eV, r²SCAN+rVV10 and HSE06-D3(BJ) gave no barrier, and CCSD(T) on r²SCAN+rVV10's paths was 67% too low, so all missed our mark. These checks, and any counts of repeated searches, are from calculations in our DFT code, another code. The quickest 26 of 28 steps that were searched afresh in both codes had the same sort of outcome, though in one a search found only a part of the path. Their r²SCAN+rVV10 barriers and other energies differed by a mean 0.018 eV (under 2%), and by at most 0.05 eV but for two reaction energies (0.13 and 0.28 eV), whose searches probably found different products. The other 2 weren't compared.", "In a random 44 steps with a whole barrier, a harder search from another seed moved that by a mean 0.04 eV (3%), and lowered no highest saddle by over 0.05 eV, but in two it found only a barrier 0.3 or 0.5 eV (5 or 48%) higher. Of eight with a partial or stray path, it lowered one by 1.05 eV (75% of those barriers' mean). Of 11 with no barrier, it gave a saddle in one. ", "Energies are electronic ones, extrapolated to no smearing, with no zero-point, thermal or entropy terms and no spin–orbit coupling. They hold for this slab and coverage, and the slab's size wasn't varied for this case."], "doubts": ["Semilocal DFT spreads an unpaired electron too widely, which usually lowers a radical's barriers, and can remove them.", "Some of these results are doubtful; see the notes after them."], "reacting_bonds": {"mechanism_searched": "The radical takes H from Si, and leaves with it.", "site_and_mechanism": "directly", "bonds_to_form": ["O73–H64"], "bonds_to_break": ["Si46–H64"]}, "outcome": "No barrier was found along this path. DFT followed it downhill to the reacted state. It starts 0.07 eV below the reactants apart, with the gas's nearest atom 2.6 Å from one of the surface's. The step's largest rise is from the path's end to the products apart.", "values": [{"quantity": "barrier from the path's start to its end", "definition": "No saddle was found, in r²SCAN+rVV10. The other methods didn't test that.", "eV": {"r²SCAN+rVV10": 0.0}}, {"quantity": "largest rise", "definition": "Each method's own largest rise from one state to a later one, between the reactants and the products, among the states that it calculated. In r²SCAN+rVV10 it's from the path's end to the products apart.", "eV": {"r²SCAN+rVV10": 0.14, "HSE06-D3(BJ)": 0.15, "rev-vdW-DF2": 0.15, "RPBE": 0.0}, "agreement": "The slab's 3 methods with dispersion span 0.01 eV, or 7% of r²SCAN+rVV10's value.", "zero_point_term_to_add_eV": {"r²SCAN+rVV10": -0.01}}, {"quantity": "reaction energy", "definition": "The energy of the products apart less that of the reactants apart. It's negative where the step releases energy. The surface after was relaxed from this path's end, and may not be in its lowest form.", "eV": {"r²SCAN+rVV10": -1.75, "HSE06-D3(BJ)": -1.82, "rev-vdW-DF2": -1.92, "RPBE": -1.86}, "agreement": "The slab's 3 methods with dispersion agree on the sign, and span 0.17 eV, or 10% of r²SCAN+rVV10's value. RPBE, without dispersion, has the same sign as r²SCAN+rVV10.", "zero_point_term_to_add_eV": {"r²SCAN+rVV10": 0.13}}, {"quantity": "reaction energy before anything leaves", "definition": "The energy of the path's end less that of the reactants apart.", "eV": {"r²SCAN+rVV10": -1.9, "HSE06-D3(BJ)": -1.98, "rev-vdW-DF2": -2.07, "RPBE": -1.84}, "agreement": "The slab's 3 methods with dispersion agree on the sign, and span 0.17 eV, or 9% of r²SCAN+rVV10's value. RPBE, without dispersion, has the same sign as r²SCAN+rVV10.", "zero_point_term_to_add_eV": {"r²SCAN+rVV10": 0.14}}, {"quantity": "desorption energy of what leaves", "definition": "The energy of the products apart less that of the path's end. It includes the surface's relaxation afterwards, and no barrier to it was searched for.", "eV": {"r²SCAN+rVV10": 0.14, "HSE06-D3(BJ)": 0.15, "rev-vdW-DF2": 0.15, "RPBE": -0.02}, "agreement": "The slab's 3 methods with dispersion agree on the sign, and span 0.01 eV, or 7% of r²SCAN+rVV10's value.", "zero_point_term_to_add_eV": {"r²SCAN+rVV10": -0.01}}], "notes": ["A separate search over sites and conformers found no product of this equation alone that lies more than 0.05 eV below this path's."], "states": {"about": "All of these are r²SCAN+rVV10's, unless a key names another method. An atom's number is its place in the cell, and a bonded neighbour is any atom within about 1.3 times the sum of the covalent radii, which at a saddle can be a mere contact. Energies count from the surface before the step, with any arriving gas far away. Stiff vibrations are the harmonic ones above 1300 cm⁻¹, of the atoms around the reacting bonds alone. An atom's moment is that within its Voronoi cell. A slab's gap and edges are those of the whole thin slab at its k-points, surface states and underside included, so they aren't the material's own. Those points omit Γ, so they can overstate even the slab's gap, and serve only to compare states. Where a molecule has no bound empty level, its LUMO is a state of its box. The dipole is the whole cell's, and is positive where its positive end is on top. Bader's charges are left out where their basins were doubtful, and on a slab with covalent bonds between like atoms, where their signs can mislead. Hirshfeld's are on another scale, and are usually several times smaller. ", "in_order": [{"state": "the surface before the step", "is": "a minimum", "lengths_Å": {"Si46–H64": 1.5}, "stiff_vibrations_per_cm": [2146], "bonded_neighbours_Å": {"Si46": "H64 1.50, Si37 2.35, Si45 2.35, Si43 2.35", "H64": "Si46 1.50"}, "hirshfeld_charges_e": {"Si46": 0.06, "H64": -0.07}, "gap_eV": {"r²SCAN+rVV10": 1.43, "HSE06-D3(BJ)": 1.85}, "band_edges_from_the_vacuum_eV": {"r²SCAN+rVV10": {"highest_filled": -5.05, "lowest_empty": -3.62}, "HSE06-D3(BJ)": {"highest_filled": -5.27, "lowest_empty": -3.42}}, "dipole_e_Å": 0.0}, {"state": "the arriving gas", "is": "a molecule of HO", "stiff_vibrations_per_cm": [3692], "bonded_neighbours_Å": {"O73": "H74 0.97"}, "hirshfeld_charges_e": {"O73": -0.16}, "moments_muB": {"molecule": 1.0, "O73": 0.95}, "homo_lumo_gap_eV": {"r²SCAN+rVV10": 2.33, "HSE06-D3(BJ)": 4.09}}, {"state": "the path's start", "is": "no minimum, but the point from which DFT's free relaxation began, as the potential's search placed it", "energy_eV": -0.07, "lengths_Å": {"O73–H64": 2.58, "Si46–H64": 1.49}}, {"state": "the path's end", "is": "a minimum", "energy_eV": -1.9, "lengths_Å": {"O73–H64": 0.97, "Si46–H64": 2.69}, "stiff_vibrations_per_cm": [1617, 3656, 3830], "bonded_neighbours_Å": {"Si46": "Si37 2.33, Si45 2.33, Si43 2.33", "H64": "O73 0.97", "O73": "H74 0.96, H64 0.97"}, "hirshfeld_charges_e": {"Si46": 0.02, "H64": 0.1, "O73": -0.29}, "moments_muB": {"cell": 1.0, "Si46": 0.56, "H64": 0.11}, "gap_eV": {"r²SCAN+rVV10": 0.98, "HSE06-D3(BJ)": 1.37}, "dipole_e_Å": 0.03}, {"state": "the surface after the step", "is": "a minimum", "bonded_neighbours_Å": {"Si46": "Si37 2.33, Si45 2.33, Si43 2.33"}, "hirshfeld_charges_e": {"Si46": 0.02}, "moments_muB": {"cell": 1.0, "Si46": 0.67}, "gap_eV": {"r²SCAN+rVV10": 1.1, "HSE06-D3(BJ)": 1.5}, "band_edges_from_the_vacuum_eV": {"r²SCAN+rVV10": {"highest_filled": -5.06, "lowest_empty": -3.96}, "HSE06-D3(BJ)": {"highest_filled": -5.3, "lowest_empty": -3.8}}, "dipole_e_Å": 0.0}, {"state": "the leaving gas", "is": "a molecule of H₂O", "lengths_Å": {"O73–H64": 0.96}, "stiff_vibrations_per_cm": [1636, 3781, 3885], "bonded_neighbours_Å": {"H64": "O73 0.96", "O73": "H64 0.96, H74 0.96"}, "hirshfeld_charges_e": {"H64": 0.15, "O73": -0.31}, "homo_lumo_gap_eV": {"r²SCAN+rVV10": 7.19, "HSE06-D3(BJ)": 7.96}}]}, "structures": {"about": "Positions in Å of the reacting groups and the atoms that hold them, with the vacuum along +z. The minima and saddles are r²SCAN+rVV10's. The slab is periodic in its plane, so two bonded atoms may be printed a cell apart.", "the path's start": "Si37 5.77 5.54 13.76; Si43 1.93 5.54 13.77; Si45 3.85 2.22 13.76; Si46 3.85 4.43 14.53; H64 3.85 4.43 16.02; O73 3.62 4.84 18.56; H74 4.24 5.11 19.26", "the path's end": "Si37 5.78 5.56 13.77; Si43 1.91 5.55 13.77; Si45 3.84 2.21 13.77; Si46 3.85 4.44 14.42; H64 2.83 3.97 16.86; O73 2.27 3.64 17.58; H74 2.76 3.85 18.38"}, "notes_on_the_results": {"doubts": ["Off the path, the search met a minimum at -2.09 eV in r²SCAN+rVV10, in which bonds have already changed (Si54–O73 formed). So there may be an easier way, and no value counts from it."]}, "run_times": ["search for the step's paths with the learned potential PET-MAD and D3(BJ), 2 runs (74 atoms): 541 to 1,256 s each on 16 vCPUs (AMD EPYC).", "starts for a second search with the learned potential PET-MAD and D3(BJ), 2 runs (74 atoms): 79 to 104 s each on 8 vCPUs (AMD EPYC, Intel Xeon).", "searches for saddles and their ends with a learned potential, and not DFT, 2 runs (74 atoms): 18 to 22 s each on one shared H100.", "r²SCAN+rVV10 relaxation in VASP, with the learned potential PET-MAD choosing the steps (72 atoms): 458 s on 16 vCPUs (AMD EPYC).", "r²SCAN+rVV10 single point in VASP, after a rough start in RPBE, 8 runs (71 to 74 atoms): 260 to 3,952 s each on 32 vCPUs (AMD EPYC, Intel Xeon).", "r²SCAN+rVV10 relaxation of a molecule in VASP, with the learned potential PET-MAD choosing the steps, 3 runs (2 to 3 atoms): 87 to 720 s each on 8 vCPUs (AMD EPYC).", "r²SCAN+rVV10 single point of a molecule in VASP, after a rough start in RPBE, 3 runs (2 to 3 atoms): 98 to 202 s each on 8 vCPUs (AMD EPYC).", "r²SCAN+rVV10 search for saddles and their ends in VASP, with the learned potential PET-MAD choosing the steps, 3 runs (74 atoms): 6,662 to 44,691 s each on 32 vCPUs (AMD EPYC).", "search for the lowest product with the learned potential PET-MAD and D3(BJ) (74 atoms): 50 s on 16 vCPUs (AMD EPYC).", "first guesses at the step's saddles with the learned potential PET-MAD and D3(BJ) (74 atoms): 119 s on 16 vCPUs (AMD EPYC).", "relaxations with a learned potential, and not DFT (71 atoms): 4 s on one shared H100.", "checks of the proposed structures with the learned potential PET-MAD and D3(BJ) (74 atoms): 21 s on 8 vCPUs (Intel Xeon).", "r²SCAN+rVV10 relaxation in VASP, with the learned potential PET-MAD choosing the steps, 5 runs (71 to 74 atoms): 328 to 1,088 s each on 32 vCPUs (AMD EPYC, Intel Xeon).", "rev-vdW-DF2 single point of a molecule in VASP, after a rough start in RPBE, 3 runs (2 to 3 atoms): 38 to 166 s each on 8 vCPUs (AMD EPYC, Intel Xeon).", "RPBE single point of a molecule in VASP, after a rough start in RPBE, 3 runs (2 to 3 atoms): 19 to 76 s each on 8 vCPUs (AMD EPYC).", "HSE06-D3(BJ) single point of a molecule in VASP, after a rough start in RPBE, 3 runs (2 to 3 atoms): 29 to 65 s each on 8 vCPUs (AMD EPYC, Intel Xeon).", "rev-vdW-DF2 single point in VASP, after a rough start in RPBE, 5 runs (71 to 74 atoms): 225 to 386 s each on 16 vCPUs (AMD EPYC, Intel Xeon).", "RPBE single point in VASP, after a rough start in RPBE, 5 runs (71 to 74 atoms): 189 to 625 s each on 16 vCPUs (AMD EPYC, Intel Xeon).", "HSE06-D3(BJ) single point in VASP, after a rough start in RPBE, 5 runs (71 to 74 atoms): 795 to 1,298 s each on 32 vCPUs (AMD EPYC).", "r²SCAN+rVV10 force constants by finite differences in VASP, 5 runs (71 to 74 atoms): 1,966 to 9,245 s each on 32 vCPUs (AMD EPYC, Intel Xeon).", "r²SCAN+rVV10 force constants by finite differences in VASP, 3 runs (2 to 3 atoms): 309 to 886 s each on 8 vCPUs (AMD EPYC)."]}